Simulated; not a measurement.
{"formula": "Nb2O5", "space_group": "P1", "property": "point defect", "of": {"defect": "interstitial Li"}, "method": {"name": "HSE06 supercell at one k-point, with the atoms held where r²SCAN left them after a search in PBEsol, and corrected for its size", "program": "VASP 6.6.1, with our DFT code for the band gap and the permittivities, and pydefect 0.10.1 for the correction"}, "notes": ["Charges from +1 to −1 were calculated, in a supercell of 168 atoms whose images lie 11.4 Å apart. There, at one mean-value k-point, away from Γ, VASP relaxed eight defect structures with PBEsol, and then, with r²SCAN, the best at each charge that the defect held. A relaxation stops, often at its first step in the second functional, once it is predicted to gain under 4 meV more in the first or 8 meV in the second, and that gain is counted. One that runs out of steps may have up to 50 meV left. The size correction (after Kumagai and Oba) uses a static permittivity of 25 to 42 by axis.", "Only its likeliest places were calculated, so a lower one may have been missed. Only the nearest neighbours are listed, so longer bonds may be left out.", "A shallow level's depth isn't the hybrid's own, since the model takes its mass and permittivity from the study in r²SCAN. In such a compound of Nb, HSE06's gap may be too wide as well as too narrow, and the levels' depths err with it.", "The remaining notes are on the crystal's structure and ground state.", "The gap in r²SCAN is typically 20 to 30% too narrow, by our tests."], "caution": "Some of these results are doubtful; see the notes after them.", "structure": {"cell": {"a": 3.809, "b": 14.487, "c": 15.202, "alpha": 104.89, "beta": 97.24, "gamma": 97.51}, "sites": [["Nb", "1a", 0, 0, 0], ["Nb", "1a", 0.008, 0.8072, 0.262], ["Nb", "1a", 0.0754, 0.6235, 0.5349], ["Nb", "1a", 0.1689, 0.0757, 0.2613], ["Nb", "1a", 0.2097, 0.8895, 0.5351], ["Nb", "1a", 0.3432, 0.1587, 0.5313], ["Nb", "1a", 0.423, 0.1159, 0.7341], ["Nb", "1a", 0.5553, 0.3851, 0.7303], ["Nb", "1a", 0.6019, 0.1988, 0.0042], ["Nb", "1a", 0.688, 0.651, 0.7304], ["Nb", "1a", 0.7101, 0.4674, 0.0036], ["Nb", "1a", 0.768, 0.2745, 0.2655], ["Nb", "1a", 0.8255, 0.9214, 0.733], ["Nb", "1a", 0.8357, 0.7285, -0.0005], ["Nb", "1a", 0.928, 0.5461, 0.266], ["Nb", "1a", 0.9405, 0.3532, 0.5325], ["O", "1a", 0.0117, 0.481, 0.5476], ["O", "1a", 0.0267, 0.3696, 0.6881], ["O", "1a", 0.0755, 0.1592, 0.9925], ["O", "1a", 0.0913, 0.0523, 0.1314], ["O", "1a", 0.1092, 0.9524, 0.2643], ["O", "1a", 0.1387, 0.871, 0.4155], ["O", "1a", 0.1511, 0.7612, 0.5462], ["O", "1a", 0.1703, 0.6519, 0.6942], ["O", "1a", 0.2131, 0.4517, 0.9858], ["O", "1a", 0.2555, 0.2392, 0.2746], ["O", "1a", 0.2619, 0.1178, 0.4089], ["O", "1a", 0.3082, 0.0476, 0.5731], ["O", "1a", 0.3274, 0.9517, 0.7067], ["O", "1a", 0.3563, 0.7397, 0.9881], ["O", "1a", 0.4061, 0.5345, 0.2771], ["O", "1a", 0.4386, 0.3228, 0.5587], ["O", "1a", 0.4579, 0.227, 0.6925], ["O", "1a", 0.5049, 0.1567, 0.8565], ["O", "1a", 0.5127, 0.0353, 0.9908], ["O", "1a", 0.5456, 0.8228, 0.2799], ["O", "1a", 0.5936, 0.6226, 0.571], ["O", "1a", 0.614, 0.5133, 0.7192], ["O", "1a", 0.6228, 0.4037, 0.85], ["O", "1a", 0.6622, 0.3221, 1.0011], ["O", "1a", 0.677, 0.2222, 0.134], ["O", "1a", 0.6936, 0.1153, 0.273], ["O", "1a", 0.7388, 0.905, 0.5773], ["O", "1a", 0.7534, 0.7935, 0.7177], ["O", "1a", 0.7692, 0.695, 0.8523], ["O", "1a", 0.7851, 0.5934, 0.9846], ["O", "1a", 0.8139, 0.5069, 0.1333], ["O", "1a", 0.8325, 0.3995, 0.2702], ["O", "1a", 0.8555, 0.3051, 0.4093], ["O", "1a", 0.869, 0.1975, 0.5442], ["O", "1a", 0.8972, 0.0771, 0.7213], ["O", "1a", 0.9118, 0.9694, 0.8561], ["O", "1a", 0.9329, 0.8749, 0.9952], ["O", "1a", 0.9397, 0.7677, 0.1322], ["O", "1a", 0.9814, 0.6812, 0.2809], ["O", "1a", 0.9927, 0.5796, 0.4129]], "relaxed_in": "r²SCAN", "starting_structure": "a calculated one from the Materials Project"}, "values": {"host_band_gap_eV": 3.05, "stable_charges": [1, 0], "transition_levels": [{"charges": "+1/0", "above_valence_band_eV": 3.04, "below_conduction_band_eV": 0.01, "kind": "shallow donor"}]}, "ground_state": {"method": "r²SCAN", "program": "our DFT code", "energy_above_hull_meV_per_atom": 0, "magnetic_order": "none"}, "notes_on_the_results": {"notes": ["VASP then ran HSE06 on two of the defect's structures and on the perfect cell, with the atoms held. Those are the states that were stable in r²SCAN or might become so, and the hybrid hasn't tested any other charge. The valence-band top is the perfect cell's highest level, moved by r²SCAN's step from its k-point to the true top, and the gap of 3.0 eV is HSE06's by our DFT code.", "As the Fermi level rises through the gap, the defect's charge goes from +1 to 0. (+1/0) is shallow: no deeper state of its electron was found, and a hydrogen-like model with a calculated band mass of 0.69 free-electron masses binds it by roughly 0.01 eV. No negative state was found to be stable in the gap.", "Counting from the valence-band top, the study from r²SCAN's energies, in the same gap, has (+1/0) shallow, about 0.01 eV from the conduction-band bottom by a hydrogen-like model.", "At a charge of +1, it has 4 O at 1.92 to 2.31 Å.", "In HSE06 some of the charge is in a band at a charge of 0, so that state is left out.", "These further numbers aren't settled. A state at a charge of 0 isn't counted, since some of the charge is in a band. If it is counted, then by HSE06's own states, at +1 and 0, (+1/0) lies 0.07 eV inside the conduction band. The energy of so spread an electron depends on the cell. At its one k-point, the perfect crystal's lowest empty level lies 0.15 eV above the conduction-band bottom, and the electron gains up to 0.06 eV by exchange with itself.", "Another form of this crystal is 4 meV per atom lower, so this one may be unstable to a distortion that this supercell can't hold."], "on_the_method": {"known_error": "This sort of defect wasn't checked systematically, but donors' levels deeper than 0.1 eV were 0.3 eV from measured ones on average, and anion vacancies' 0.5 eV."}}, "run_times": {"this_property": ["Our DFT code, r²SCAN single point, 2 runs (56 atoms): 33 s (16 k-points) and 87 s (56 k-points) on 16 vCPUs (Intel Xeon).", "Our DFT code, HSE06 single point with band energies (56 atoms, 10 k-points, bands at 3 k-points): 11 min on 32 vCPUs (Intel Xeon).", "Our DFT code, r²SCAN single point with band energies (56 atoms, 24 k-points, bands at 4 k-points): 13 s on 16 vCPUs (AMD EPYC).", "Our DFT code, r²SCAN DFPT Γ-point phonons, permittivity and Born charges with their ground state (56 atoms, 24 k-points, further k-points of its own for the field's response): 20 min on 16 vCPUs (AMD EPYC).", "pydefect, finite-size charge corrections, 10 runs: 2 to 5 s each on 4 vCPUs, summing to 33 s.", "Its runs, timed or not, include those on the perfect crystal, and the semilocal search for the defect's structures."]}}